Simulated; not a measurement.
{"formula": "NbMn6Ge6", "space_group": "P6/mmm", "property": "magnetic ground state among collinear orders", "method": {"name": "r²SCAN", "program": "dft", "known_error": "On metals of V to Ni other than oxides and halides in our tests, it told rightly whether a magnet has a net moment or is an antiferromagnet in 82 of 96, made strong magnets' net moments 14% too large on average, and gave moments to 13 of 22 that have no magnetic order. Its competing phases and elements may have used any of our builds. Put on one zero, their energies agreed within 0.13 meV per atom in nine of ten, but about one magnetic run in fifty ended in another state."}, "notes": ["The moments are spins alone, and a site's is that within a sphere whose radius is about 0.4 of its atom's shortest bond.", "A label such as Ge2 counts that element's sites, in the structure's order.", "Plain r²SCAN's moments in the antiferromagnetic metals that we tested were about right where the measured ones are large, but 1 to 2 μB too high where those are about 2 μB or less. Plain r²SCAN also gives moments, small or large, to many metals that have no magnetic order."], "caution": "Some of these results are doubtful; see the notes after them.", "values": {"magnetic_order": "antiferromagnetic", "kind_of_order_is_decided_in_this_method": false, "net_moment_μB_per_formula_unit": 0.0, "site_moments_μB": {"Mn": [2.42, -2.42], "Ge2": [0.13, -0.13], "Ge3": [0.13, -0.13]}, "list_of_orders": [{"order": "parallel spins", "energy_meV_per_magnetic_atom": 0}, {"order": "the ground state's order (spins opposed in none of the Mn–Mn pairs at 2.53 Å and half at 4.08 Å)", "energy_meV_per_magnetic_atom": 0.5}, {"order": "spins opposed in none of the Mn–Mn pairs at 2.53 Å and all at 4.08 Å", "energy_meV_per_magnetic_atom": 77}, {"order": "spins opposed in 1/3 of the Mn–Mn pairs at 2.53 Å and none at 4.08 Å", "energy_meV_per_magnetic_atom": 98}]}, "structure": {"cell": {"a": 5.057, "c": 8.164}, "sites": [["Nb", "1a", 0, 0, 0], ["Mn", "6i", 0.5, 0, 0.25], ["Ge", "2c", "1/3", "2/3", 0], ["Ge", "2d", "1/3", "2/3", 0.5], ["Ge", "2e", 0, 0, 0.3261]], "relaxed_in": "r²SCAN", "starting_structure": "a calculated one, made by putting other elements into a structure from the Materials Project or the Crystallography Open Database and relaxing it with the learned potential PET-OMat"}, "ground_state": {"method": "r²SCAN", "program": "dft", "energy_above_hull_meV_per_atom": 30}, "notes_on_the_results": {"notes": ["By their coarse meshes of k-points, the list's energies can be several meV off.", "The magnetic order is undecided, since the lowest states are too close to rank with confidence. One of them has a net moment of 13.5 μB per formula unit, and the values are for another. Spins are parallel out to 2.53 Å, and opposed in half of the Mn–Mn pairs at 4.08 Å and in none at 4.38 Å. The spins form (001) layers 4.1 Å apart, two up and two down.", "This is the lowest state found from 20 collinear starts. The list's distances and energies, per Mn, are from rougher runs with fewer k-points, on the structure relaxed from parallel spins. With the two compared states relaxed and with the full k-points, this state lies 1.9 meV per Mn below parallel spins. The list leaves out further states, from +60 up."]}}